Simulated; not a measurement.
{"formula": "La2Zn3Si", "space_group": "Fmmm", "property": "magnetic moments under pressure", "method": {"name": "r²SCAN, from cells of slightly less and more volume with the shape and atoms relaxed, at 0 K", "program": "dft", "known_error": "In our tests of r²SCAN on three strongly magnetic metals, the net moment's fall with pressure was within 12% of the measured one in two of them, but three times too small in YFe₂, and in 29 crystals whose d ln m/d ln V was 1 or more, another meta-GGA found no magnetic order in half, and typically differed by a factor of two in the rest."}, "caution": "The crystal's structure or ground state is in some doubt; see the notes after the results.", "values": {"log_moment_slope_with_log_volume": 1.96, "hydrostatic_bulk_modulus_GPa": 66.0}, "structure": {"cell": {"a": 8.11, "b": 8.834, "c": 15.235}, "sites": [["La", "8f", 0.25, 0.25, 0.25], ["La", "8g", 0.2436, 0, 0], ["Zn", "8i", 0, 0, 0.1689], ["Zn", "16m", 0, 0.2452, 0.4163], ["Si", "8i", 0, 0, 0.3338]], "relaxed_in": "r²SCAN", "starting_structure": "a calculated one from the Alexandria database"}, "ground_state": {"method": "r²SCAN", "program": "dft", "energy_above_hull_meV_per_atom": 26, "magnetic_order": "ferromagnetic"}, "notes_on_the_results": {"notes": ["With 2% less and more volume (steps of 0.02 in ln V), and the shape and atoms relaxed, in the same magnetic order, the pressure changes by +1.37 and −1.27 GPa, which is a bulk modulus of 66.0 GPa. Each 1% of volume changes a by 0.59%, b by 0.20% and c by 0.21%.", "The integral of the spin density's size, which is 0.14 μB per atom, changes by −3.89% when squeezed and by +3.94% when stretched, so d ln m/d ln V is 1.96. The net moment changes by −0.033 and +0.033 μB per formula unit.", "The remaining notes are on the crystal's structure and ground state.", "DFT often gives a metal weak moments that the real one lacks, so this one's may not be real."]}, "run_times": {"this_property": ["r²SCAN relaxation in a fixed cell, 6 runs (12 atoms, 360 k-points, spin-polarised): from 30 s (2 steps) to 66 s (3 steps) on 16 vCPUs (AMD EPYC), summing to 4.5 min."]}}